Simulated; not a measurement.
{"material": "amorphous Ga₄₁Sn₃₈Zn₂₁ oxide", "nominal_atomic_percent": {"Ga": 15.86, "O": 61.32, "Sn": 14.7, "Zn": 8.12}, "how_its_cells_were_made": "The learned potential PET-MAD-S 1.6 cooled 6 melts of about 101 atoms (starting temperature 3400 to 3800 K) at 76 to 83 K/ps, with its pressure corrected to DFT's, to 45% of their starting temperature, and then to 300 K in a few ps. VASP, in r²SCAN+rVV10 without spin, then relaxed each glass's atoms and volume at 0 K. Springs kept the hot anions from pairing. So fast a quench leaves more disorder than a real glass has, and the composition may really crystallise or unmix.", "cell": "Number 4 of 6. One cell's values scatter about the glass's.", "atoms_in_the_cell": {"Ga": 16, "O": 62, "Sn": 15, "Zn": 8}, "structure": {"method": "A learned potential's quench, last relaxed in r²SCAN+rVV10 by our DFT code.", "cubic_cell_side_angstrom": 10.68, "positions_angstrom": {"Ga": [[6.82, 2.54, 10.56], [5.9, 3.54, 7.92], [4.16, 2.21, 1.13], [0.98, 6.38, 1.12], [3.28, 10.13, 3.15], [3.94, 0.83, 8.84], [0.8, 5.52, 6.23], [4.21, 9.03, 5.97], [8.04, 10.28, 10.6], [1.6, 10.11, 6.74], [7.47, 5.76, 8.53], [1.95, 4.06, 2.41], [9.23, 8.04, 6.26], [9.55, 0.25, 5.32], [6.91, 9.9, 5.27], [7.66, 0.45, 7.83]], "O": [[2.81, 6.13, 1.24], [5.29, 3.01, 5.1], [10.48, 9.18, 5.33], [7.96, 5.05, 4.23], [8.39, 5.99, 1.76], [5.66, 6.03, 1.64], [10.63, 7.39, 10.6], [4.6, 7.95, 7.46], [2.9, 3.51, 0.9], [8.06, 10.56, 4.04], [0.91, 9.85, 8.37], [7.04, 0.81, 0.95], [5.2, 5.87, 4.4], [0.22, 4.9, 2.29], [6.32, 4.53, 9.46], [4.66, 2.22, 7.75], [5.85, 8.43, 5.1], [8.68, 1.53, 6.55], [8.25, 3.14, 0.99], [6.74, 10.03, 9.14], [1.64, 2.39, 3.1], [1.14, 10.08, 0.34], [0.01, 2.48, 8.56], [8.48, 7.56, 4.54], [8.32, 9.65, 6.59], [2.66, 5.87, 6.14], [7.43, 4.02, 6.84], [7.6, 6.85, 7.0], [7.21, 7.23, 9.62], [3.14, 8.26, 3.23], [10.4, 6.91, 7.12], [5.65, 8.63, 0.67], [2.0, 7.21, 8.86], [9.89, 1.65, 4.01], [3.44, 10.68, 7.07], [9.66, 0.34, 1.48], [10.48, 3.9, 5.86], [4.3, 10.53, 4.64], [6.15, 0.39, 6.47], [2.29, 1.54, 9.23], [1.19, 4.82, 7.97], [4.94, 5.0, 7.06], [4.55, 6.7, 9.67], [9.13, 0.17, 9.27], [1.47, 10.28, 3.35], [2.37, 8.69, 5.8], [3.94, 9.79, 9.64], [5.53, 3.5, 1.12], [8.38, 8.83, 1.0], [0.48, 6.43, 4.63], [3.04, 4.89, 3.57], [2.75, 2.78, 5.69], [9.15, 4.98, 8.76], [7.14, 2.61, 3.32], [3.42, 4.44, 9.27], [0.18, 7.65, 2.47], [0.63, 0.83, 6.07], [7.4, 2.22, 8.77], [0.56, 2.25, 0.35], [3.98, 0.59, 1.92], [0.64, 4.9, 10.49], [4.98, 1.56, 10.27]], "Sn": [[4.42, 5.12, 0.24], [1.67, 3.43, 9.51], [0.16, 6.28, 8.97], [1.24, 8.35, 4.11], [3.48, 6.16, 8.0], [9.54, 6.15, 3.42], [7.13, 7.31, 0.96], [5.47, 8.45, 9.25], [3.95, 4.51, 5.29], [0.37, 0.7, 9.61], [9.16, 3.22, 7.57], [0.87, 2.42, 4.93], [4.41, 1.43, 5.91], [6.82, 6.55, 5.21], [8.35, 1.31, 2.57]], "Zn": [[2.12, 8.95, 9.7], [10.32, 9.05, 1.14], [5.26, 10.48, 0.66], [7.08, 4.33, 2.3], [0.82, 0.92, 1.95], [4.01, 6.57, 2.88], [9.97, 3.75, 0.69], [7.3, 3.24, 5.07]]}}, "density": {"method": "The volume that VASP's r²SCAN+rVV10 gave after the learned potential's quench.", "known_error": "It was 4% from the measured density (root mean square) in 45 oxide glasses and dense films.", "g_per_cm3": 6.01}, "thermal_conductivity": {"method": "Calculated by the harmonic theory of Allen and Feldman, in r²SCAN+rVV10 without spin, by our plane-wave PAW DFT code. That relaxed the cell's atoms again at its volume, to 0.003 eV/Å, and found its force constants by perturbation theory, at 500 eV and Γ. They were interpolated to 4×4×4 wavevectors, with the long-ranged forces of the Born charges. A mode's diffusivity sums its couplings to the others by the heat flux, and we gave that sum's delta function a Gaussian's standard deviation of 1.1 meV, which is four spacings of the lower half of the modes. The modes have Bose–Einstein statistics, and the structure is frozen at every temperature. Anharmonicity, the long free paths of sound waves, any electrons' heat and a film's interfaces are left out.", "known_error": "It usually reads low, and it failed its check on films. For about 55 bulk oxide glasses at room temperature, it gave a median 0.8 of the measured value, and 0.65 to 1.1 for eight in ten. About a quarter of those were measured as diffusivities, which we multiplied by our own heat capacities. For 19 oxide and nitride films the median was 0.8 too, but that range was 0.5 to 1.6, and it predicted the changes between one laboratory's films no better than assuming none. In–Zn and In–Ga–Zn oxides read 0.45 to 0.75, and no oxide of Hf or Zr could be checked. Other temperatures are nearly unchecked, and the cold values can be much lower still, as Si₃N₄'s was at 100 K.", "at_300_k_w_per_m_k": 0.889, "along_x_y_and_z_at_300_k_w_per_m_k": [0.931, 0.937, 0.799], "by_temperature_w_per_m_k": {"100 K": 0.475, "150 K": 0.642, "200 K": 0.756, "250 K": 0.834, "300 K": 0.889, "400 K": 0.955, "500 K": 0.992, "600 K": 1.01}}, "dielectric_response": {"method": "Perturbation theory in r²SCAN+rVV10 by our DFT code, on a shifted 2×2×2 mesh, with the ions' part from the harmonic modes at Γ. One soft mode can dominate that part in a cell.", "known_error": "These weren't themselves checked against measurements. In 356 oxide cells both constants were a median 2% above those of a method in VASP, whose static constant erred by about 25% against measured oxides. That one was 1.6 to 1.8 times too high for five of nine films with much La or Zr, and only 0.4 to 0.6 of the four highest measured constants, those of Nb₂O₅, SrTa₂O₆, LaLuO₃ and a bismuth borate.", "electronic_dielectric_constant": 4.0, "static_dielectric_constant": 14.3, "mean_born_charges_e": {"Ga": 3.04, "O": -2.05, "Sn": 4.01, "Zn": 2.24}}, "run_times": ["r²SCAN+rVV10 relaxation, perturbation theory with a field and Allen–Feldman sums in our DFT code (101 atoms): 722 s on 16 vCPUs (AMD EPYC)."]}